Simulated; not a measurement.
{"capacitor": "A film of wurtzite GaN (0001), 8 cation planes thick, at the polar bulk's lattice, between Re(0001) electrodes", "model": "It's a periodic stack at 0 K, which starts as one domain with abrupt, coherent interfaces, though the search may move their outermost anions. One slab of the electrode joins the film's top to the next image's bottom, which shorts the capacitor. The cell's area is 26.3 Å², each plane has 3 of the film's cations, and the electrodes are strained onto it. Unless a change is named, the film starts stoichiometric, in whole bilayers. Polarisation is counted from the flat, layered form's, so it points to the metal-polar face.", "method": "Plane-wave PAW DFT in VASP 6.6.1 at 520 eV, with 6 irreducible k-points, Gaussian smearing of 0.15 eV and no spin. For each face the learned potential PET-MAD proposed structures, from a basin-hopping search of the registry and the outermost atoms' places, at one orientation of the electrode. Where it found several low ones, they were ranked by three DFT steps each, in a film of 6 cation planes whose middle was held as in the bulk. The whole stack's atoms and its third cell vector were then relaxed in r²SCAN+rVV10, with PET-MAD proposing the steps. Every other method is a single point on that structure. A barrier is the distance from the Fermi level to the film's band edge, extrapolated to its outermost cations along the straight line of the electrostatic potential at its middle's atoms, whose slope is the field. In a polar (001) fluorite that line is fitted with a tail from each face, which falls to 31% a plane, so its field is the one that the middle would have without the faces' distortions. r²SCAN+rVV10's edges are those of a crystal that repeats the film's middle, on a Γ-centred mesh and without spin–orbit coupling. Each other method's edges are those, moved by its difference from r²SCAN+rVV10 in the bulk. r²SCAN+rVV10, PBEsol, LDA and RPBE, whose gaps are too small, are each self-consistent in the whole stack. The values with HSE06's edges keep r²SCAN+rVV10's potential and Fermi level in the stack. The polarisation is the Berry phase of the crystal that repeats the middle, and the displacement field adds the electrons' response to the film's field, by PBEsol's optical permittivity. A layer's offset is null where it lacks a fifth or more of the bulk's anions. A contact is a pair within 1.2 times the sum of its covalent radii, and isn't a bond where anions lie between two metals.", "known_errors": "These ideal interfaces miss our marks against measured ones, which are rough, oxidised and full of defects. Our 52 barriers with HSE06's edges are a mean of 0.6 eV (28%) off, counting three that we couldn't calculate as wholly wrong, and their changes between electrodes 0.47 eV (94%), with 71% of signs right. In GaN the Fermi level always came out too near the valence band, by up to 1.2 eV. In our own tests, HSE06 in the whole stack differed from its edges alone by a mean of 0.15 eV, and by up to 0.7 (25%). An electrode twice as thick moved two stacks' barriers by up to 0.07 eV (3%), and Quantum ESPRESSO matched VASP's PBEsol barriers to a mean of 0.01 eV (under 1%). The barriers' changes on switching also miss our mark. Eight are a mean of 0.7 eV (130%) from measured ones, which is worse than guessing no change. SrRuO₃'s screening length on BaTiO₃ is 2.1 and 3.4 times two measured ones. An electrode twice as thick moved two stacks' changes by 0.05 eV (14 and 10%). Faces of nearly the same energy can have very different barriers, and the search can miss a lower one. Between HfO₂, Hf₀.₅Zr₀.₅O₂ and ZrO₂ on one electrode, beyond the usual shift between those films, 30% of the barriers differed by over 0.25 eV (14% of their mean), and the worst by 2.5 eV, which can reverse the change on switching. So such a difference may come from the face that was found, and not from the film or electrode.", "numerical_checks": "The relaxation took 13 DFT points, and left a largest force of 0.030 eV/Å. A single point with spin ended with no moment over 0.05 µB. A finer k-mesh moves PBEsol's barriers by up to 0.036 eV (1.9% of its gap), and the voltage across the film from 0.869 to 0.833 V (by 4%).", "doubts": ["Some of these results are doubtful; see the notes after them."], "the_film's_bulk": {"lattice": "stress-free", "atoms_in_its_cell": 4, "that_cell's_r²SCAN+rVV10_edges_A": [3.181, 3.181, 5.181], "angles_deg": [90.0, 90.0, 120.0], "gaps_eV": {"r²SCAN+rVV10": 2.32, "PBEsol": 1.91, "LDA": 1.96, "RPBE": 2.01, "TASK": 3.0, "HSE06": 3.25}, "the_polar_phase's_r²SCAN+rVV10_polarisation_across_the_film_uC_per_cm2": 133.9, "its_PBEsol_optical_permittivity": 5.9}, "the_electrodes": {"crystal": "hcp Re", "face": "Re(0001)", "r²SCAN+rVV10_bulk_a_b_c_A": [2.756, 2.756, 4.456], "principal_strains_to_fit_the_film_percent": [0.0, 0.0], "atomic_planes": 6, "atoms_in_its_first_plane": {"Re": 4}}, "on_switching": {"about": "The downward state is the upward one inverted. Each polarity has its own lowest interfaces, so these include any change in their bonding or registry, which a real electrode may not follow. The effective screening length is ε₀ times the barrier's change over the displacement field's, and is negative where that bonding outweighs the imperfect screening.", "either_electrode": {"electron_barrier_with_the_polarisation_pointing_away_less_towards_it_eV": {"r²SCAN+rVV10": -0.91, "PBEsol": -0.87, "LDA": -0.87, "RPBE": -0.89, "the_methods_agree_in_sign": "yes", "PBEsol_on_a_finer_k-mesh": -0.83}, "r²SCAN+rVV10_effective_screening_length_A": -0.029}}, "polarised_upwards": {"outcome": "It stays polar, with 102% of the bulk's polarisation across its middle.", "between_the_outermost_cation_planes_A": 18.2, "barriers_at_the_bottom_and_top_eV": {"HSE06's edges on r²SCAN+rVV10's line-up": {"for_electrons": [0.69, 1.61], "for_holes": [2.54, 1.63]}, "r²SCAN+rVV10": {"for_electrons": [0.32, 1.24], "for_holes": [1.98, 1.06]}, "PBEsol": {"for_electrons": [0.1, 0.97], "for_holes": [1.79, 0.92]}, "LDA": {"for_electrons": [0.15, 1.03], "for_holes": [1.79, 0.92]}, "RPBE": {"for_electrons": [0.15, 1.04], "for_holes": [1.84, 0.95]}, "PBEsol_on_a_finer_k-mesh": {"for_electrons": [0.14, 0.97], "for_holes": [1.75, 0.92]}}, "upward_field_in_the_film_MV_per_cm": {"r²SCAN+rVV10": 5.0, "PBEsol": 4.8, "LDA": 4.8, "RPBE": 4.9}, "r²SCAN+rVV10_in_the_middle": {"upward_polarisation_of_its_structure_at_no_field_uC_per_cm2": 136.0, "upward_displacement_field_uC_per_cm2": 138.6, "strain_across_the_film_percent": 0.0}, "r²SCAN+rVV10_cation_planes_from_the_bottom": {"height_A": [0.0, 2.59, 5.18, 7.77, 10.36, 12.96, 15.55, 18.2], "cations'_offset_above_their_layer's_anions_A": [0.68, 0.65, 0.65, 0.65, 0.65, 0.65, 0.65, 0.71], "that_offset_in_the_bulk_A": [0.64, 0.64, 0.64, 0.64, 0.64, 0.64, 0.64, 0.64], "states_at_the_Fermi_level_per_eV_and_cation": [0.026, 0.002, 0.00026, 7.1e-05, 0.00024, 0.0022, 0.018, 0.052], "cations'_mean_Bader_charge_e": [1.58, 1.62, 1.62, 1.62, 1.62, 1.62, 1.61, 1.25]}, "r²SCAN+rVV10_interfaces": {"bottom": {"outermost_cations_to_the_electrode's_first_plane_A": 2.68, "that_plane's_buckling_A": 0.19, "outermost_non-metals'_heights_beyond_those_cations_A": {"N": [0.51, 0.69, 0.84]}, "contacts_from_the_film_to_the_electrode": [{"pair": "N–Re", "per_nm2": 22.8, "shortest_and_mean_A": [2.15, 2.4]}, {"pair": "Ga–Re", "per_nm2": 22.8, "shortest_and_mean_A": [2.81, 3.04]}], "Bader_charge_of_the_electrode's_nearer_half_e_per_nm2": 3.99, "outermost_non-metals'_mean_Bader_charges_e": {"N": -1.54}, "search": "Of 192 structures relaxed on PET-MAD, no other was distinct and low enough to try in DFT."}, "top": {"outermost_cations_to_the_electrode's_first_plane_A": 2.45, "that_plane's_buckling_A": 0.07, "outermost_non-metals'_heights_beyond_those_cations_A": {"N": [-0.71, -0.71, -0.7]}, "contacts_from_the_film_to_the_electrode": [{"pair": "Ga–Re", "per_nm2": 22.8, "shortest_and_mean_A": [2.67, 2.84]}], "the_film_is_reconstructed_here": "Its outermost cations lie up to 1.8 Å from the bulk's sites.", "Bader_charge_of_the_electrode's_nearer_half_e_per_nm2": -1.16, "outermost_non-metals'_mean_Bader_charges_e": {"N": -1.56}, "search": "PET-MAD relaxed 192 structures, and DFT tried 2. In J/m² over the chosen one they had 0.07, 0.00 in r²SCAN+rVV10, roughly, and -0.06, 0.00 on PET-MAD."}}, "r²SCAN+rVV10_structure": {"formula": "N24Ga24Re24", "cell_A": [[0.0, 5.51, 0.0], [-4.772, 2.755, 0.0], [0.741, 1.238, 34.338]], "atoms_x_y_z_A": "Re -2.35 2.36 -7.11; Re -4.73 6.49 -7.11; Re -4.73 3.73 -7.11; Re -2.35 5.12 -7.10; Re -1.55 3.73 -4.79; Re -1.55 0.99 -4.78; Re -3.95 5.11 -4.78; Re -3.96 2.36 -4.76; Re -2.32 5.15 -2.78; Re -2.41 2.44 -2.68; Re -4.75 6.46 -2.66; Re -4.63 3.72 -2.60; N -1.56 6.39 -0.84; N -3.23 3.60 -0.69; N -0.01 3.64 -0.51; Ga -3.18 5.46 -0.04; Ga -1.59 2.71 -0.01; Ga -0.02 5.45 0.05; N -3.17 5.46 1.92; N -1.62 2.69 1.94; N -0.02 5.48 1.98; Ga -0.01 3.61 2.57; Ga -3.19 3.63 2.59; Ga -1.61 6.38 2.61; N -0.01 3.62 4.52; N -3.19 3.62 4.54; N -1.61 6.38 4.55; Ga -0.01 5.45 5.18; Ga -1.60 2.70 5.18; Ga -3.20 5.46 5.19; N -0.01 5.45 7.12; N -1.60 2.70 7.13; N -3.19 5.45 7.13; Ga -1.60 6.37 7.77; Ga -3.19 3.61 7.77; Ga -0.01 3.62 7.78; N -3.20 3.61 9.71; N -1.61 6.36 9.72; N -0.02 3.61 9.72; Ga -1.61 2.69 10.36; Ga -3.20 5.44 10.36; Ga -0.02 5.45 10.37; N -0.01 5.45 12.31; N -1.61 2.69 12.31; N -3.20 5.44 12.31; Ga -1.61 6.36 12.95; Ga -0.02 3.61 12.95; Ga -3.20 3.61 12.97; N -1.61 6.36 14.89; N -0.02 3.61 14.89; N -3.20 3.61 14.92; Ga -3.20 5.45 15.54; Ga -0.03 5.44 15.55; Ga -1.60 2.68 15.55; N -3.19 5.47 17.49; N -0.03 5.43 17.49; N -1.58 2.67 17.50; Ga -3.20 7.32 18.20; Ga -4.74 4.50 18.20; Ga -1.64 4.50 18.20; Re -3.21 3.58 20.61; Re -3.21 6.27 20.66; Re -0.77 5.01 20.67; Re -0.89 2.25 20.67; Re -1.62 6.35 22.76; Re -1.63 3.62 22.76; Re -3.98 7.71 22.76; Re -4.03 4.95 22.76; Re -0.81 4.97 25.08; Re -3.20 6.34 25.08; Re -0.82 2.22 25.09; Re -3.20 3.59 25.09"}}, "notes_on_the_results": {"doubts": ["In this stack, in PBEsol, LDA and RPBE a band edge at a face is within 0.3 eV of the Fermi level or past it, which may pin those methods there."]}, "run_times": ["r²SCAN+rVV10 relaxation of the film's bulk crystal in VASP (4 atoms): 376 s on 32 vCPUs (AMD EPYC).", "r²SCAN+rVV10, PBEsol, LDA, RPBE, TASK band edges of the film's bulk crystal in VASP (4 atoms): 32 s on 32 vCPUs (AMD EPYC).", "HSE06 band edges of the film's bulk crystal in VASP (4 atoms): 191 s on 32 vCPUs (AMD EPYC).", "r²SCAN+rVV10 Berry phases and PBEsol optical permittivity of the film's bulk crystal in VASP (4 atoms): 230 s on 32 vCPUs (AMD EPYC).", "r²SCAN+rVV10 relaxation of an electrode's bulk crystal in VASP (2 atoms): 252 s on 16 vCPUs (AMD EPYC).", "search for an interface's structure with the learned potential PET-MAD, 2 runs (48 atoms): 199 to 237 s each on 32 vCPUs (AMD EPYC, Intel Xeon).", "first relaxation of a capacitor with the learned potential PET-MAD, 3 runs (60 to 72 atoms): 15 to 19 s each on 8 vCPUs (AMD EPYC, Intel Xeon).", "r²SCAN+rVV10 relaxation of a capacitor in VASP, with steps from PET-MAD, 4 runs (60 to 72 atoms): 1,646 to 3,255 s each on 32 vCPUs (AMD EPYC, Intel Xeon).", "r²SCAN+rVV10 single point of a capacitor in VASP, with Bader charges by critic2 (72 atoms): 534 s on 32 vCPUs (AMD EPYC).", "PBEsol, LDA, RPBE single points of a capacitor in VASP (72 atoms): 515 s on 32 vCPUs (AMD EPYC).", "PBEsol single point of a capacitor in VASP (72 atoms): 656 s on 32 vCPUs (Intel Xeon).", "r²SCAN+rVV10 single point of a capacitor with spin in VASP (72 atoms): 2,007 s on 32 vCPUs (AMD EPYC).", "single points of a capacitor in VASP, with no result: 1,690 s on 32 vCPUs (AMD EPYC).", "r²SCAN+rVV10 band edges and Berry phase of a crystal that repeats the film's middle in VASP (4 atoms): 35 s on 32 vCPUs (Intel Xeon)."]}